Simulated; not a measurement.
{"formula": "BiO(IO3)", "space_group": "Pca2_1", "property": "point defect", "of": {"defect": "interstitial Li"}, "method": {"name": "HSE06 supercell at one k-point, with the atoms held where r²SCAN+rVV10 left them after a search in PBEsol, and corrected for its size", "program": "VASP 6.6.1, with our DFT code for the band gap and the permittivities, and pydefect 0.10.1 for the correction"}, "notes": ["Charges from +1 to −1 were calculated, in a supercell of 96 atoms whose images lie 11.4 Å apart. There, at one mean-value k-point, away from Γ, VASP relaxed six defect structures with PBEsol, and then, with r²SCAN+rVV10, the best at each charge that the defect held. A relaxation stops, often at its first step in the second functional, once it is predicted to gain under 4 meV more in the first or 8 meV in the second, and that gain is counted. One that runs out of steps may have up to 50 meV left. The size correction (after Kumagai and Oba) uses a static permittivity of 17 to 41 by axis.", "Only its likeliest places were calculated, so a lower one may have been missed. Only the nearest neighbours are listed, so longer bonds may be left out.", "In such a compound of Bi, HSE06's gap may be too wide as well as too narrow, and the levels' depths err with it.", "The remaining notes are on the crystal's structure and ground state.", "Without spin–orbit coupling, a wide gap in r²SCAN+rVV10 of an oxide of Bi is typically within about 10% of the measured edge of absorption.", "With spin–orbit coupling a gap in r²SCAN+rVV10 is usually too narrow, so it needn't be nearer the real one than the gap without."], "caution": "Some of these results are doubtful; see the notes after them.", "values": {"host_band_gap_eV": 3.54, "stable_charges": [1, 0], "further_charges_may_be_stable": true, "transition_levels": [{"charges": "+1/0", "above_valence_band_eV": null, "below_conduction_band_eV": null}]}, "structure": {"cell": {"a": 5.621, "b": 11.016, "c": 5.702}, "sites": [["Bi", "4a", 0.016, 0.1102, 0], ["I", "4a", 0.0021, 0.368, 0.4776], ["O", "4a", 0.1177, 0.2189, 0.3859], ["O", "4a", 0.1531, 0.7017, 0.227], ["O", "4a", 0.2398, 0.001, 0.7359], ["O", "4a", 0.2418, 0.4315, 0.1342]], "relaxed_in": "r²SCAN+rVV10", "starting_structure": "a measured one from the Crystallography Open Database"}, "ground_state": {"method": "r²SCAN+rVV10", "program": "our DFT code", "energy_above_hull_meV_per_atom": 0, "magnetic_order": "none"}, "notes_on_the_results": {"notes": ["VASP then ran HSE06 on two of the defect's structures and on the perfect cell, with the atoms held. Those are the states that were stable in r²SCAN or might become so, and the hybrid hasn't tested any other charge. The valence-band top is the perfect cell's highest level, moved by r²SCAN's step from its k-point to the true top, and the gap of 3.5 eV is HSE06's by our DFT code. These values leave out spin–orbit coupling, which narrows the ground state's gap by 0.23 eV.", "As the Fermi level rises through the gap, the defect's charge goes from +1 to 0. (+1/0) isn't settled: at a charge of 0, the study in r²SCAN, with self-interaction taken out, traps its electron, and the hybrid binds it less than that study does, and by under 0.6 eV if at all, on a structure from that study. It isn't known whether the defect can turn negative.", "Counting from the valence-band top, the study from r²SCAN+rVV10's energies, in the same gap, has (+1/0) at 2.82 eV. That study's energy at a charge of 0 isn't plain r²SCAN's, whose self-interaction tends to spread a carrier. The trapped electron's energy is taken from its orbital, as calculated in the same structure without that carrier. Not all of that study's levels are settled.", "At a charge of +1, it has 3 O at 1.85 to 2.22 Å.", "With self-interaction taken out, the study in r²SCAN traps an electron 0.72 eV from the conduction-band bottom, at a charge of 0. Methods can differ by half an eV or more on such a carrier, even on one structure.", "These further numbers aren't settled. A state at a charge of 0 isn't counted, since a carrier is bound less than in r²SCAN with its self-interaction taken out. If it is counted, then by HSE06's own states, at +1 and 0, (+1/0) lies 0.24 eV below the conduction-band bottom.", "No starting structure put a second electron into the first one's distortion, so a state with two may lie lower than any here, which would deepen its level or add one."], "on_the_method": {"known_error": "This sort of defect wasn't checked systematically, but donors' levels deeper than 0.1 eV were 0.3 eV from measured ones on average, and anion vacancies' 0.5 eV."}}, "run_times": {"this_property": ["Our DFT code, r²SCAN single point (24 atoms, 24 k-points): 15 s on 4 vCPUs (AMD EPYC).", "Our DFT code, r²SCAN single point (24 atoms, 120 k-points): 10 s on 16 vCPUs (AMD EPYC).", "Our DFT code, r²SCAN single point with band energies, 3 runs (24 atoms, 24 k-points): from 13 s (bands at 48 k-points) to 21 s (bands at 61 k-points) on 16 vCPUs, summing to 54 s.", "Our DFT code, HSE06 single point with band energies (24 atoms, 24 k-points, bands at 4 k-points): 2.8 min on 16 vCPUs (AMD EPYC).", "Our DFT code, r²SCAN single point with band energies (24 atoms, 75 k-points, bands at 4 k-points): 31 s on 4 vCPUs (AMD EPYC).", "Our DFT code, r²SCAN DFPT Γ-point phonons, permittivity and Born charges with their ground state (24 atoms, 24 k-points, further k-points of its own for the field's response): 1.8 min on 16 vCPUs (AMD EPYC).", "Our DFT code, r²SCAN DFPT Γ-point phonons with their ground state (24 atoms, 100 k-points): 3.3 min on 16 vCPUs (AMD EPYC).", "pydefect, finite-size charge corrections, 13 runs: 2 to 6 s each on 4 vCPUs (Intel Xeon), summing to 34 s.", "Its runs, timed or not, include those on the perfect crystal, and the semilocal search for the defect's structures."]}}